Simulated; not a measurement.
{"formula": "DyCuSn", "space_group": "P6_3/mmc", "property": "plasma frequency and Fermi velocity", "method": {"name": "r²SCAN", "program": "Our DFT code and BoltzTraP2 26.3.1", "known_error": "In our tests on 28 metals, its plasma frequencies missed the measured ones by 13% in the median and were mostly too high, most of all in the magnets Fe and FeSn, at 1.7 and 2.6 times the measured."}, "notes": ["BoltzTraP2 interpolated the bands from 850 irreducible k-points. The sums over the Fermi surface are at 300 K, without spin–orbit coupling. The plasma frequency is Drude's, unscreened. All electrons are taken to have one mean free path λ, which isn't calculated. Correlations that make electrons heavier are left out.", "The remaining notes are on the crystal's structure and ground state.", "A real form can lie above another if it is made at high pressure or temperature. DFT can also misrank two forms, as r²SCAN puts rutile above anatase, and hcp Co above bcc.", "Dy is calculated as trivalent, with its 4f electrons held in the core, so their moment and levels are left out. Its PAW file is pslibrary's, regenerated with an added f projector that was set by agreement with VASP.", "The ground state's values with spin–orbit coupling are our DFT code's without it, plus the changes that VASP finds in r²SCAN, since our DFT code can't add it with our PAW files that hold 4f electrons in the core."], "structure": {"cell": {"a": 4.466, "c": 7.507}, "sites": [["Dy", "2a", 0, 0, 0], ["Cu", "2c", "1/3", "2/3", 0.25], ["Sn", "2d", "1/3", "2/3", 0.75]], "relaxed_in": "r²SCAN", "starting_structure": "a calculated one from the Materials Project"}, "values": {"plasma_frequency_eV": 3.14, "rms_fermi_velocity_1e5_m_per_s": 5.53, "resistivity_times_mean_free_path_1e-16_ohm_m2": 29.4, "lowest_plasma_frequency_eV": 2.19, "highest_plasma_frequency_eV": 3.52, "resistivity_times_mean_free_path_along_best_axis_1e-16_ohm_m2": 25.1, "resistivity_times_mean_free_path_along_worst_axis_1e-16_ohm_m2": 45.1}, "ground_state": {"method": "r²SCAN", "program": "our DFT code", "energy_above_hull_meV_per_atom": 52, "magnetic_order_without_4f_moments": "none"}, "notes_on_the_results": {"notes": ["The plasma frequency is 3.52 eV in the ab plane and 2.19 along c, with a root mean square of 3.14. On their own k-mesh, these sums have 0.27 states per eV and atom at the Fermi level.", "The resistivity times λ is 25.1 × 10⁻¹⁶ Ω m² in the ab plane and 45.1 along c, with a harmonic mean of 29.4.", "The remaining notes are on the crystal's structure and ground state.", "The crystal lies 52 meV per atom above another structure of this formula, one from the Materials Project in space group P6_3mc."]}, "run_times": {"this_property": ["Our DFT code, r²SCAN single point with band energies, 2 runs (6 atoms, 486 k-points): 14 s (bands at 64 k-points) and 19 s (bands at 135 k-points) on 4 vCPUs (AMD EPYC).", "Our DFT code, r²SCAN single point with band energies, 5 runs (6 atoms, 486 k-points): from 8 s (bands at 320 k-points) to 15 s (bands at 850 k-points) on 16 vCPUs (AMD EPYC), summing to 54 s.", "BoltzTraP2, band interpolation and Boltzmann transport, 4 runs (6 atoms, 6 bands): from 7 s (135 irreducible k-points) to 12 s (850 irreducible k-points) on 4 vCPUs (AMD EPYC), summing to 36 s.", "Together these used 19 vCPU-minutes."]}}